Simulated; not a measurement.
{"formula": "UH2Te", "space_group": "Pmmn", "property": "band gap", "method": {"name": "HSE06, without phonons or spin–orbit coupling", "program": "dft", "known_error": "We have no test on such magnets, and in our tests on four magnetic dioxides of actinides HSE06 missed the measured gap by 0.3 eV on average."}, "notes": ["Whether the gap is direct is judged in the zone of the magnetic cell, which is 4 times as large as the crystal's primitive cell and folds its bands.", "Spin–orbit coupling, which is left out, splits a partly filled f shell, and may change this gap markedly.", "The remaining notes are on the crystal's structure and ground state.", "A partly filled 5f shell has several states in r²SCAN, and a calculation can end in one that is up to 0.1 eV per atom above the lowest, with another gap and another ranking of the magnetic orders.", "The ground state's moments on uranium are the spins alone, without the orbital moments that spin–orbit coupling brings. The real moments on uranium, and their order, may be quite different, or they may vanish.", "r²SCAN puts the filled 5f levels of uranium too high and the empty ones too low, so the real gap may be much wider than r²SCAN's.", "r²SCAN can choose the wrong magnetic order, or give one to a crystal that really has none."], "caution": "The crystal's structure or ground state is in some doubt; see the notes after the results.", "values": {"band_gap_eV": 1.07, "gap_type": "indirect, but nearly direct", "least_direct_gap_eV": 1.09, "band_gap_with_spin_orbit_eV": null}, "structure": {"origin_choice": 2, "cell": {"a": 3.858, "b": 6.008, "c": 5.294}, "sites": [["U", "2a", 0.25, 0.25, 0.1256], ["H", "4e", 0.25, 0.5556, 0.894], ["Te", "2b", 0.25, 0.75, 0.3788]], "relaxed_in": "r²SCAN", "starting_structure": "a guess, made by putting other elements into another crystal's structure, and relaxing or resizing it with learned potentials"}, "ground_state": {"method": "r²SCAN", "program": "dft", "energy_above_hull_meV_per_atom": 21, "band_gap_eV": 0.27, "band_gap_with_spin_orbit_eV": 0.19, "magnetic_order": "antiferromagnetic"}, "notes_on_the_results": {"notes": ["HSE06 with spin–orbit coupling isn't set up here for magnets. The change that the coupling makes in r²SCAN would leave a gap of 0.99 eV, but what it does to this partly filled shell there needn't hold in HSE06.", "The remaining notes are on the crystal's structure and ground state.", "In its magnetic order, a distortion shifts atoms by up to 0.04 Å, which is averaged out in the structure that is given."]}, "run_times": {"this_property": ["HSE06 single point with band energies, 2 runs (32 atoms, 18 k-points, bands at 7 k-points, spin-polarised): 46 min to 3.3 h each on 16 vCPUs (Intel Xeon).", "PBEsol+U single point, 2 runs (32 atoms, 6 k-points, spin-polarised): 28 s to 8.1 min each on 4 vCPUs (Intel Xeon).", "PBEsol+U search for the lowest filling of the orbitals (32 atoms, 6 k-points, spin-polarised, light settings): 5.3 min on 4 vCPUs (Intel Xeon).", "Together these used 66 vCPU-hours."]}}